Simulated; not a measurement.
{"material": "Pm-3m LaAlO₃(110), distorted by relaxation, on Fm-3m Ir(110)", "what": "A dielectric film's permittivity, and the inverse capacitance of its ideal interface, calculated in r²SCAN+rVV10", "check_against_measurements": "The interface capacitance from this method failed its check against measurements, so it is only an ideal, abrupt interface's and shouldn't be taken for a real device's. On six measured capacitors it did worse than guessing, being about 60 m²/F too low for two of amorphous Al₂O₃, for which sapphire stood in, and from 7 too low to 9 too high for the others. The permittivities were far better than guessing, but also missed the bars that were set beforehand: the static one through a few crystals with soft modes, and the electronic one narrowly.", "cell": {"method": "Both lattices are from r²SCAN+rVV10 in VASP, and the electrode is strained to fit the film. This is the pair's smallest fit, whose faces needn't be those that would grow. The learned potential PET-MAD, with D3's dispersion, relaxed 32 placings and chose the endings and how the two lie. r²SCAN+rVV10 in our DFT code then relaxed the stack to 0.01 eV/Å, within any symmetry that it nearly had, and with the electrode's last 3 Å held where that potential left it. The DFT runs have no spin. It wasn't searched for unstable modes, and nothing tests whether the two would react.", "film": {"bulk_lattice_lengths_A": [3.775, 3.775, 3.775], "atoms": 40, "thickness_between_outer_atoms_A": 20.7, "plane_at_the_interface_before_relaxing": "1 O"}, "electrode": {"bulk_lattice_lengths_A": [3.833, 3.833, 3.833], "atoms": 16, "thickness_between_outer_atoms_A": 9.4, "plane_at_the_interface_before_relaxing": "2 Ir", "strain_in_the_plane": "−1.5% and −1.5%"}, "shortest_distance_across": "1.99 Å, from the electrode's Ir to the film's O"}, "warnings": ["Some of these results are doubtful; see the notes after them."], "definitions": "The permittivity is along the film's normal. For a film of thickness t, 1/C per area is t/(ε ε₀) plus this one interface's inverse capacitance, and a capacitor's other interface adds its own. t counts from where the film would begin if all its atoms had the density of its middle, and each Å by which that plane is moved into the film adds 11.29/ε m²/F. A negative value only means that the film acts thinner than t. The added oxide thickness is the same quantity in Å of SiO₂. The electrode's imperfect screening is included. A small part of that, the Fermi level's rise within its bands, was worked out from its levels outside the program. Here t counts from 1.59 Å above the electrode's highest atom. Our DFT code's own output counts t from the input's dielectric_boundary, midway between the two sides, and lacks that small part, so it prints another value.", "with_relaxed_ions": {"method": "r²SCAN+rVV10, on 7×5 k-points with 0.15 eV of Gaussian smearing. A charged sheet over the film draws in 3×10¹² electrons per cm², and the values come from a straight line through the potential's change in the film. The ions relax in its field, at 0 K, with the film free along its normal and in shear but clamped in its plane. Constant forces cancel those that the first relaxation left.", "program": "Our DFT code (PAW, 500 eV)", "known_error": "The permittivity was a median of 4% from measurements at room temperature, on 39 crystals, but four of the five measured above 30 came out 18 to 110% too high. The inverse capacitance failed its check, and in trials on about 40 stacks a thicker film, a tighter relaxation or an electrode's finer k-mesh moved it by up to 0.8 m²/F, but for one that then fell into another structure.", "errors_from_the_lines_bend_and_any_leak_alone": {"permittivity": 0.2, "inverse_capacitance_m2_per_F": 0.03}, "static_permittivity": 29.7, "inverse_interface_capacitance_m2_per_F": -0.6, "added_oxide_thickness_A": -0.2}, "with_frozen_ions": {"method": "r²SCAN+rVV10, on 7×5 k-points with 0.15 eV of Gaussian smearing. A charged sheet over the film draws in 3×10¹² electrons per cm², and the values come from a straight line through the potential's change in the film. The ions are frozen.", "program": "Our DFT code (PAW, 500 eV)", "known_error": "The permittivity was 5% too high on average, against 36 measured crystals. This inverse capacitance wasn't compared with measurements. A k-mesh twice as fine moved it by up to 0.3 m²/F on ten electrodes. VASP repeated it within 0.5 on five of the six stacks that had a value in both codes.", "errors_from_the_lines_bend_and_any_leak_alone": {"permittivity": 0.004, "inverse_capacitance_m2_per_F": 0.03}, "electronic_permittivity": 4.47, "inverse_interface_capacitance_m2_per_F": -0.1, "added_oxide_thickness_A": 0.0}, "bulk_crystal": {"method": "The dielectric response of the film's bulk crystal in r²SCAN+rVV10, along the film's normal, at 0 K and in a fixed cell", "program": "our DFT code", "known_error": "Against measurements, the electronic value was 5% too high on average (41 crystals). The static one was a median of 5% off (43), but up to 60% too high where a mode is soft, and over three times too high in rutile.", "pressure_at_this_lattice_GPa": 0.5, "static_permittivity": 29.5, "electronic_permittivity": 4.48}, "structure": {"about": "As relaxed above. The first 40 atoms are the film's.", "cell_in_the_plane_A": [[3.775, 0.0], [0.0, 5.338]], "symbols": "O La Al O O O La Al O O O La Al O O O La Al O O O La Al O O O La Al O O O La Al O O O La Al O O Ir Ir Ir Ir Ir Ir Ir Ir Ir Ir Ir Ir Ir Ir Ir Ir", "positions_A": "1.89 1.62 38.05; 0.00 2.60 37.12; 1.89 0.14 36.98; 0.00 5.19 37.14; 1.89 3.92 35.88; 1.89 1.19 35.51; 3.77 5.29 34.35; 1.89 2.66 34.38; 0.00 2.67 34.38; 1.89 1.42 32.93; 1.89 4.07 33.12; 0.00 2.65 31.69; 1.89 5.33 31.69; 0.00 5.32 31.70; 1.89 3.93 30.42; 1.89 1.26 30.29; 0.00 -0.02 29.01; 1.89 2.65 29.02; 0.00 2.65 29.02; 1.89 1.37 27.62; 1.89 4.04 27.74; 0.00 2.65 26.35; 1.89 -0.02 26.34; 0.00 -0.02 26.34; 1.89 3.93 25.07; 1.89 1.26 24.94; 0.00 -0.02 23.67; 1.89 2.66 23.67; 0.00 2.65 23.67; 1.89 1.39 22.24; 1.89 4.07 22.43; 3.77 2.65 21.02; 1.89 5.31 20.98; 3.77 0.00 20.98; 1.89 3.84 19.84; 1.89 1.18 19.47; 3.77 0.04 18.22; 1.89 2.71 18.41; 0.00 2.56 18.35; 1.89 4.20 17.36; 3.77 0.24 6.00; 1.89 4.24 7.22; 3.77 0.24 8.64; 1.89 4.24 9.99; 3.77 0.23 11.33; 1.89 4.24 12.74; 3.77 0.25 14.16; 1.89 4.23 15.38; 3.77 2.91 6.00; 1.89 1.57 7.22; 3.77 2.91 8.64; 1.89 1.57 10.02; 3.77 2.91 11.33; 1.89 1.57 12.70; 3.77 2.89 14.13; 1.89 1.57 15.42"}, "notes_on_the_results": {"warnings": ["In the film's middle, bonds have changed by 0.04 Å rms and the spacing by +0.2%. So it is no longer quite the named crystal."]}, "run_times": ["structure search with the learned potential PET-MAD and D3 (56 atoms): 114 s on 16 vCPUs (AMD EPYC).", "r²SCAN+rVV10 relaxation of the stack in our DFT code (56 atoms): 167 s on 16 vCPUs (AMD EPYC).", "r²SCAN+rVV10 gating of the stack with frozen ions in our DFT code (56 atoms): 201 s on 16 vCPUs (AMD EPYC).", "r²SCAN+rVV10 gating of the stack with relaxed ions in our DFT code (56 atoms): 1,335 s on 16 vCPUs (AMD EPYC).", "r²SCAN+rVV10 dielectric response of the bulk crystal in our DFT code (5 atoms): 20 s on 16 vCPUs (AMD EPYC)."]}